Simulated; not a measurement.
{"formula": "C12H16CaK2N12O16", "space_group": "C2/m", "property": "point defect", "of": {"defect": "N vacancy", "site": ["N", "4g", 0, 0.1489, 0]}, "method": {"name": "r²SCAN+rVV10 supercell at one k-point, searched from several starting structures in PBEsol, corrected for its size, and set against HSE06's band edges", "program": "VASP 6.6.1, with our DFT code for the band edges and the permittivity, and pydefect 0.10.1 for the correction", "known_error": "Seven anion vacancies' levels were 0.6 eV from measured ones on average; formation energies were 0.5 eV off for Schottky and Frenkel pairs, nearly all in halides, and a like calculation of neutral oxygen vacancies was 0.8 eV off."}, "notes": ["The remaining notes are on the crystal's structure and ground state.", "The gap in r²SCAN+rVV10 is typically 20 to 30% too narrow, by our tests."], "caution": "Some of these results are doubtful; see the notes after them.", "values": {"host_band_gap_eV": 6.2, "stable_charges": [1, 0, -1], "further_charges_may_be_stable": true, "transition_levels": [{"charges": "+1/0", "above_valence_band_eV": 3.05, "below_conduction_band_eV": 3.15}, {"charges": "0/-1", "above_valence_band_eV": 4.97, "below_conduction_band_eV": 1.23}], "formation_energy_with_fermi_level_at_valence_band_top_eV": {"+1": -1.1, "0": 1.95, "-1": 6.92}, "formation_energy_with_fermi_level_in_mid_gap_eV": 1.95, "growth_for_these_energies": {"chemical_potentials_from_elements_at_0_K_eV": {"N": -0.01}, "in_equilibrium_with": ["elemental C", "solid C₃H₃O₃N₃ from the Materials Project", "solid NH₄CH₂O₂N from the Materials Project", "solid KC₃H₂O₃N₃·H₂O", "solid K₂C₃O₃N₃H"]}, "unpaired_electrons": {"+1": 0, "0": 1, "-1": 0}, "capture_of_a_carrier": {"charge_before": 1, "captures": "electron", "zero_phonon_line_eV": 3.15, "relaxation_energy_eV": 1.01, "mean_phonon_energy_meV": 163, "huang_rhys_factor": 6.2, "classical_barrier_to_nonradiative_capture_eV": 1.14, "emission_peak_if_radiative_eV": 2.15, "emission_width_at_300_K_eV": 0.96}}, "structure": {"cell": {"a": 10.487, "b": 16.267, "c": 6.841, "beta": 97.97}, "sites": [["K", "4i", 0.3602, 0, 0.2213], ["Ca", "2a", 0, 0, 0], ["C", "4g", 0, 0.3208, 0], ["C", "4h", 0, 0.3141, 0.5], ["C", "8j", 0.1024, 0.1832, 0.5909], ["C", "8j", 0.1032, 0.1901, 0.0906], ["O", "4g", 0, 0.3962, 0], ["O", "4h", 0, 0.3894, 0.5], ["O", "4i", 0.1058, 0, 0.3318], ["O", "4i", 0.1923, 0, 0.8579], ["O", "8j", 0.1997, 0.1476, 0.676], ["O", "8j", 0.1999, 0.1538, 0.1748], ["N", "4g", 0, 0.1489, 0], ["N", "4h", 0, 0.1414, 0.5], ["N", "8j", 0.1009, 0.2681, 0.59], ["N", "8j", 0.1005, 0.2751, 0.0911], ["H", "8j", 0.0753, 0.0482, 0.398], ["H", "8j", 0.1787, 0.2986, 0.6681], ["H", "8j", 0.1776, 0.306, 0.1687], ["H", "8j", 0.2018, 0.0487, 0.7766]], "relaxed_in": "r²SCAN+rVV10", "starting_structure": "a measured one from the Crystallography Open Database"}, "ground_state": {"method": "r²SCAN+rVV10", "program": "our DFT code", "energy_above_hull_meV_per_atom": 6, "magnetic_order": "none"}, "notes_on_the_results": {"notes": ["Charges from +3 to −1 were calculated, in a supercell of 118 atoms whose images lie 10.5 Å apart. There, at one mean-value k-point, away from Γ, VASP relaxed 14 defect structures with PBEsol, and then, with r²SCAN+rVV10, the best at each charge that the defect held. A relaxation stops, often at its first step in the second functional, once it is predicted to gain under 4 meV more in the first or 8 meV in the second, and that gain is counted. One that runs out of steps may have up to 50 meV left. The size correction (after Kumagai and Oba) uses a static permittivity of 4.0 to 9.0 by axis. Of two sites it is on the one that is lowest at a charge of +3, by 0.58 eV in PBEsol. Its other charges were started only there, and on another site its levels may differ. Of the four sites that N has, only three were calculated.", "Aligned by the mean electrostatic potential, HSE06's valence-band top lies 0.70 eV below r²SCAN+rVV10's, and its conduction-band bottom 0.47 eV above r²SCAN+rVV10's, whose gap is 5.03 eV with the supercell's settings. Unless it is said below, a deep level stays put while those edges move, so its depth changes by that edge's shift.", "At a charge of +1, its 2 nearest C (at first 1.35 Å away) move about 0.15 Å inwards. At a charge of 0, with one unpaired electron and 86% of the atoms' spin on three O and two C, its 2 nearest C (at first 1.35 Å away) move about 0.25 Å inwards. At a charge of −1, its 2 nearest C (at first 1.35 Å away) move about 0.3 Å inwards.", "By these energies the crystal can't form from H₂, N₂ and O₂ at 1000 K and 1 bar (−0.71 eV for H, −1.03 eV for N and −1.10 eV for O), so, of the growths that its competing phases allow, the one that needs the least of those gases is taken, whether or not it is the best. These energies put the crystal 4 meV per atom above its competing phases of other formulas, which is within the functional's error, so it is taken as level with them, which narrows the chemical potentials' range or fixes them.", "At a charge of +1 the defect can capture an electron from the conduction-band bottom, which frees 3.15 eV. The atoms then move, by 1.6 amu^½ Å in mass-weighted distance, and give 1.01 eV to phonons, so the emission peaks at 2.15 eV. Of that relaxation, 0.41 eV is the correction for the cell's size, mostly for the ions' polarisation beyond it. The motion and its forces are only those within the cell. By the forces that set off that motion, the phonons' mean energy is 163 meV, and so the Huang–Rhys factor is 6.2. That makes the band 0.96 eV wide at half its height in the cold, and 0.96 eV at 300 K. The two states' parabolas cross 1.1 eV up, which is the classical barrier to capture without light. Any error in HSE06's gap passes into these energies. Stiff modes rule the phonons' mean energy, so the Huang–Rhys factor is a lower bound. The electron is taken from its band's edge, though by this method it first traps itself in this crystal, by 0.90 eV, which would lower the zero-phonon line by as much. In our tests in GaN, this method's emission peaks were 0.15 to 0.9 eV too low.", "It didn't settle on every site, so a lower one may have been missed.", "With the Fermi level at the valence-band top, O on N's site and a distant vacancy of O together cost 0.8 eV less, so there this vacancy may turn into such a pair.", "With the Fermi level less than 1.10 eV above the valence-band top its energy is below zero, so it would form until it had pushed the Fermi level back.", "HSE06 often makes so wide a gap too narrow, by a few tenths of an eV or, in the widest, by over 2 eV, so levels may lie further from one edge or both than is given, and one just inside the true gap may be missed. The edges' error also passes into the formation energies of charged states, and of those with a shallow or localised carrier."]}, "run_times": {"this_property": ["Our DFT code, r²SCAN single point, 2 runs (59 atoms): 14 s (24 k-points) and 21 s (80 k-points) on 16 vCPUs (AMD EPYC).", "Our DFT code, r²SCAN single point with band energies, 3 runs (59 atoms): from 17 s (24 k-points, bands at 32 k-points) to 23 s (36 k-points, bands at 4 k-points) on 16 vCPUs, summing to 62 s.", "Our DFT code, HSE06 single point with band energies (59 atoms, 12 k-points, bands at 3 k-points): 5.1 min on 16 vCPUs (Intel Xeon).", "Our DFT code, r²SCAN DFPT Γ-point phonons, permittivity and Born charges with their ground state (59 atoms, 24 k-points, further k-points of its own for the field's response): 4.2 min on 16 vCPUs (Intel Xeon).", "pydefect, finite-size charge corrections, 13 runs: 2 to 3 s each on 4 vCPUs, summing to 28 s.", "Its runs, timed or not, include those on the perfect crystal, and any on an element, but not those behind its hull of competing phases."]}}